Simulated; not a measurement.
{"formula": "WCo3", "space_group": "P6_3/mmc", "property": "magnetocrystalline anisotropy and orbital moments", "method": {"name": "r²SCAN with spin–orbit coupling, in the projected form, by second variation, summed by tetrahedra, without the spins' canting", "program": "dft", "known_error": "On 20 ferromagnetic metals in our tests, given their measured structures and orders, it had the measured easy direction for 16 and the anisotropy constant within a factor of two for 10, but another order can reverse its sign. r²SCAN has no unique form for spins that can tilt. On 60 random magnets with small cells, in the DFT code but with smearing, older PAW data and coarser k-meshes, the spin–orbit part in its multicollinear form, which we trust less, differed from the projected form's by a median of 21%, and had the other sign for 6."}, "notes": ["With so heavy an element, second variation can be a third off a self-consistent result.", "The anisotropy is for 0 K, and includes the dipolar energy. We haven't tested the orbital moments against measurements.", "The remaining notes are on the crystal's structure and ground state.", "r²SCAN puts the magnetic metals Cr, Fe and Co too low in energy beside many of their compounds, so one that has been made can seem unstable, most of all where that element is among its competing phases.", "A non-collinear magnetic order, of which none was calculated, may be lower.", "r²SCAN can give a metal moments that are too large, or that the real one lacks, and can choose the wrong order."], "caution": "The crystal's structure or ground state is in some doubt; see the notes after the results.", "values": {"anisotropy_constant_MJ_per_m3": 1.09, "anisotropy_energy_meV_per_magnetic_atom": 0.1, "easy_axis": "[210]", "hard_axis": "c", "direction_is_clear_of_the_k_point_error": true, "orbital_moments_μB": {"spins along [210]": {"W": 0.012, "Co": 0.055}, "spins along b": {"W": 0.002, "Co": 0.057}}}, "structure": {"cell": {"a": 5.071, "c": 4.131}, "sites": [["W", "2c", "1/3", "2/3", 0.25], ["Co", "6h", 0.8373, 0.6746, 0.25]], "relaxed_in": "r²SCAN", "starting_structure": "a measured one from the Crystallography Open Database"}, "ground_state": {"method": "r²SCAN", "program": "dft", "energy_above_hull_meV_per_atom": 88, "magnetic_order": "antiferromagnetic"}, "notes_on_the_results": {"notes": ["In the calculated order, spins are parallel out to 2.51 Å, and opposed in 2/3 of the Co–Co pairs at 2.60 Å and in none at 3.53 Å. The real crystal's pattern can be another.", "Spin–orbit coupling is added to the collinear state by second variation. In r²SCAN the spin moments within atomic spheres are W ±0.06, Co ±1.14 μB.", "The easiest direction is [210]. Spins along b cost 0.104 meV per magnetic atom more, and along c, the hardest, 0.137. The barrier between the first two is K = 1.09 MJ/m³, to within about 0.08 from the k-points and how they are summed. The order has less symmetry than the crystal, and this is for the domain whose spins are reversed by the shortest step along [110] and kept by that along b.", "In meV per magnetic atom, the energy along b less that along [210] is made of +0.125 from spin–orbit coupling in second variation with smearing, −0.002 from removing the smearing and −0.019 from the dipolar fields between the atoms (without a sample's shape). Half the change in each element's spin–orbit energy is W +0.195, Co −0.080. That splits what two elements cause together equally between them, and would add up to the first part if second order were exact.", "Orbital moments are means over a site's atoms, projected on orthogonalised (Löwdin) atomic orbitals, in second variation, and positive where parallel to the atom's spin.", "The dipolar part is summed over the spin density of the run without spin–orbit coupling. It leaves out each atom's field on itself, taking an atom to be all the points that lie nearest to it.", "In its projected form, r²SCAN sees the spin density only along the direction that is being tested, so a tilt of the spins away from that direction has no exchange field. Symmetry lets the spins cant when they lie along some of these directions. The projected form leaves out the energy of that canting, which can exceed the whole anisotropy, and reverse its sign.", "The finest k-mesh has 1,728 points. The directions' energies are summed on it by tetrahedra, which have no smearing but converge more slowly with the k-mesh. The density, the spin and orbital moments and the elements' shares have a Gaussian smearing of 0.1 eV. The PAW data and the cutoff, of 561 eV, are the defaults of the DFT code.", "The remaining notes are on the crystal's structure and ground state.", "Learned potentials relaxed some other structures of this formula and put them higher, and DFT didn't calculate them, so one may still be lower.", "In its magnetic order, a distortion strains the crystal by up to 0.6% and shifts atoms by up to 0.01 Å, which is averaged out in the structure that is given."]}, "run_times": {"this_property": ["r²SCAN single point (16 atoms, 216 k-points, spin-polarised): 31 s on 8 vCPUs (Intel Xeon).", "NumPy and SciPy, dipolar sum over the spin density: 7 s on 8 vCPUs (Intel Xeon).", "r²SCAN single point with force-theorem magnetic anisotropy, continued from the converged state (16 atoms, 216 k-points, 1,728-point k-mesh for the non-self-consistent bands, spin-polarised): 9.5 min on 8 vCPUs (Intel Xeon).", "Together these used 81 vCPU-minutes."]}}